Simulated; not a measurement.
{"formula": "YAgGe", "space_group": "P-62m", "property": "optical response and colour of a metal", "method": {"name": "r²SCAN", "program": "dft", "known_error": "In our tests on 21 metals, its reflectance near 633 nm missed the measured one by 4 percentage points in the median, but by 19 to 28 in copper, TiN and AuAl₂, and in an earlier test by 38 in VN."}, "notes": ["The spectrum is that of independent particles, without local fields or spin–orbit coupling. The free electrons' damping isn't calculated, but taken as 0.1 eV. The transitions between bands are smeared by 0.1 eV, and their lifetimes, which would smooth peaks and dips, are left out.", "A reflectance is a flat surface's at normal incidence, and the colour is that of its mirror reflection in daylight. They and ε are means over polarisations. The film is free-standing and has that mean ε, and the sunlight is AM1.5G. The sphere is far smaller than the wavelength, and a value for a range is a mean over photon energy. The dip is the lowest clear local minimum from 390 to 750 nm, and its place is only rough.", "r²SCAN puts the filled d bands of Ag too high, so any transitions from them begin too low, in a true metal by some tenths of an eV."], "caution": "Some of these results are doubtful; see the notes after them.", "structure": {"cell": {"a": 7.144, "c": 4.206}, "sites": [["Y", "3f", 0.4147, 0, 0], ["Ag", "3g", 0.7493, 0, 0.5], ["Ge", "1a", 0, 0, 0], ["Ge", "2d", "1/3", "2/3", 0.5]], "relaxed_in": "r²SCAN", "starting_structure": "a calculated one from the Materials Project"}, "values": {"unscreened_plasma_energy_of_free_electrons_eV": null, "polarisation_of_plasmon_and_onset": "none, as they are those of the mean ε", "lowest_plasmon_eV": null, "interband_onset_eV": null, "reflectance_percent": {"450 nm": 49, "550 nm": 47, "633 nm": 47, "650 nm": 48}, "permittivity_at_633_nm": {"ε1": 8.7, "ε2": 18}, "dip_in_reflectance": {"wavelength_nm": 470, "reflectance_percent": 46}, "interband_ε2": {"0.5 eV": 12, "0.75 eV": 12, "1 eV": 19, "1.25 eV": 23, "1.5 eV": 22, "2 eV": 18, "3 eV": 21, "5 eV": 7.0}, "colour_CIELAB": {"L*": 74, "a*": 0, "b*": -2, "C*": 2}, "sunlight_absorbed_by_an_opaque_piece_percent": 51, "daylight_through_a_10_nm_film_percent": 24, "width_of_hyperbolic_range_eV": 0.0, "absorption_of_a_small_sphere_in_water_um2_per_um3": {"400 to 700 nm": 11, "700 to 1350 nm": 3.7}, "mean_interband_ε2_from_800_to_2500_nm": 18}, "ground_state": {"method": "r²SCAN", "program": "dft", "energy_above_hull_meV_per_atom": 0, "magnetic_order": "none"}, "notes_on_the_results": {"notes": ["In this method it is a semimetal, whose few free carriers depend on how the Fermi level is smeared. Their plasma energy comes out about 1.3 eV (0.9 across c and 1.9 along c), which is too rough to count as a value, and the plasmon gets none either.", "Up to 8 eV, the mean ε₂ of the transitions between bands has local peaks of 23 at 1.3 eV and 22 at 2.9 eV. It is already over 1 at 0.3 eV, the lowest energy that is looked at, so no onset is given.", "At 633 nm, depending on the polarisation, it reflects 49% across c and 44% along c, a contrast of 5 points.", "The absorption of a small sphere of it in water has no strong, clear peak between 0.5 and 5 eV, but rises to 73 μm² per μm³ by 5 eV. The sphere's plasmon needs ε₁ near −3.5 and a small ε₂.", "From 3.27 eV to 3.64 eV, ε₁ is negative for one polarisation and positive for another, and that is the widest of several such stretches. But to count as hyperbolic it has to be larger in size than ε₂ in both, and no such range is 0.05 eV wide. Within that stretch it comes nearest at 3.52 eV, where ε is −1.5 + 10i across c and 0.72 + 12i along c.", "The remaining notes are on the crystal's structure and ground state.", "Learned potentials relaxed some other structures of this formula and put them higher, and DFT didn't calculate them, so one may still be lower."]}, "run_times": {"this_property": ["r²SCAN single point with independent-particle optics (9 atoms, 360 k-points, 69 empty bands, k·p interpolation between the k-points): 38 min on 4 vCPUs (AMD EPYC)."]}}